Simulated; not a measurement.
{"formula": "Mg2Cd3Se5", "space_group": "I-4m2", "property": "point defect", "of": {"defect": "interstitial Cd"}, "method": {"name": "r²SCAN+rVV10 supercell at one k-point, searched from several starting structures in PBEsol, corrected for its size, and set against HSE06's band edges", "program": "VASP 6.6.1, with our DFT code for the band edges and the permittivity, and pydefect 0.10.1 for the correction"}, "notes": ["Charges from +2 to 0 were calculated, in a supercell of 50 atoms whose images lie 9.6 Å apart. There, at one mean-value k-point, away from Γ, VASP relaxed 18 defect structures with PBEsol, and then, with r²SCAN+rVV10, the best at each charge that the defect held. A relaxation stops, often at its first step in the second functional, once it is predicted to gain under 4 meV more in the first or 8 meV in the second, and that gain is counted. One that runs out of steps may have up to 50 meV left. The size correction (after Kumagai and Oba) uses a static permittivity of 8.2 to 8.4 by axis.", "Only its likeliest places were calculated, so a lower one may have been missed. Only the nearest neighbours are listed, so longer bonds may be left out.", "Each charge's spin was chosen at a k-point that splits degenerate levels, and in PBEsol unless another came close there, so a higher one may be the true one.", "The remaining notes are on the crystal's structure and ground state.", "The gap in r²SCAN+rVV10 is typically 20 to 30% too narrow, by our tests."], "structure": {"cell": {"a": 4.272, "c": 30.034}, "sites": [["Mg", "4e", 0, 0, 0.4008], ["Cd", "2a", 0, 0, 0], ["Cd", "4e", 0, 0, 0.1984], ["Se", "2c", 0, 0.5, 0.25], ["Se", "4f", 0, 0.5, 0.0518], ["Se", "4f", 0, 0.5, 0.6466]], "relaxed_in": "r²SCAN+rVV10", "starting_structure": "a calculated one, made by putting other elements into a structure from the Materials Project or the Crystallography Open Database and relaxing it with the learned potential PET-OMat"}, "values": {"host_band_gap_eV": 2.25, "stable_charges": [2, 1, 0], "further_charges_may_be_stable": true, "transition_levels": [{"charges": "+2/+1", "above_valence_band_eV": 2.12, "below_conduction_band_eV": 0.13, "kind": "shallow donor"}, {"charges": "+1/0", "above_valence_band_eV": 2.22, "below_conduction_band_eV": 0.03, "kind": "shallow donor"}], "formation_energy_with_fermi_level_at_valence_band_top_eV": {"+2": -1.56, "+1": 0.56, "0": 2.78}, "formation_energy_with_fermi_level_in_mid_gap_eV": 0.69, "growth_for_these_energies": {"favours_the_defect": "most", "chemical_potentials_from_elements_at_0_K_eV": {"Cd": 0.0}, "in_equilibrium_with": ["the phases into which the crystal would decompose, in its place", "elemental Cd"]}, "opposite_growth": {"chemical_potentials_from_elements_at_0_K_eV": {"Cd": -1.39}, "in_equilibrium_with": ["the phases into which the crystal would decompose, in its place", "solid CdSe from the Materials Project", "solid MgSe from the Materials Project", "solid MgSe₂ from the Materials Project"], "adds_to_formation_energy_eV": 1.39}}, "ground_state": {"method": "r²SCAN+rVV10", "program": "our DFT code", "energy_above_hull_meV_per_atom": 12, "magnetic_order": "none"}, "notes_on_the_results": {"notes": ["Aligned by the mean electrostatic potential, HSE06's valence-band top lies 0.30 eV below r²SCAN+rVV10's, and its conduction-band bottom 0.19 eV above r²SCAN+rVV10's, whose gap is 1.77 eV with the supercell's settings. Unless it is said below, a deep level stays put while those edges move, so its depth changes by that edge's shift.", "The level (+2/+1) is shallow: no deeper state of its electron was found by a search that began in PBEsol, and a hydrogen-like model with a calculated band mass of 0.16 free-electron masses binds it by roughly 0.13 eV. The level (+1/0) is shallow: no deeper state of its electron was found by a search that began in PBEsol, and a hydrogen-like model with a calculated band mass of 0.16 free-electron masses binds it by roughly 0.032 eV.", "At a charge of +2, it has 4 Se at 2.58 to 2.79 Å, and one Mg atom has moved 2.9 Å away from it.", "At a charge of 0 it or the atoms near it can rearrange, but the best such structure that was found misses being stable by 0.03 eV where it comes nearest: it has 2 Cd at 2.77 Å, 2 Mg at 2.77 Å and 6 Se at 3.06 to 3.19 Å.", "These energies put the crystal 12 meV per atom above its competing phases of other formulas, which is within the functional's error, so it is taken as level with them, which narrows the chemical potentials' range or fixes them.", "No run was made at a negative charge, since the search stops where PBEsol shows no level of the defect's own for more electrons, so such a state isn't ruled out. At charges of +2 and 0, seven of the structures began with this Cd exchanged with a nearby Mg, or in a further void, between cations. Low-lying results were relaxed at neighbouring charges too. The promising ones were relaxed with r²SCAN+rVV10 too, and were to count only where they lay over 0.05 eV below the best other structure. In VASP's runs with r²SCAN+rVV10, those led to a lower structure than the rest of the search did, by 0.29 eV at +2. At +2 this Cd has taken the place of one Mg, and lies 0.31 Å from that site. So the defect is there really Cd on Mg's site, with an interstitial Mg 3.25 Å away. At +2 that Mg has 4 Se at 2.55 Å. No barrier between the forms was calculated, so a higher one may persist, with other levels. With a shallow or a trapped carrier, the defect keeps the form that it has at the charge which binds that carrier. The distortions that might trap a carrier at +2 were sought only on the Cd and the atoms nearest it, which needn't include the displaced Mg. Once this Cd has the site of one Mg, and that atom lies about 4.3 Å away or more, the two are taken as separate defects, and aren't counted here. Those may together cost less.", "Where this defect's charge is +2, an atom has left its site, or a carrier lies some way off, so the defect has no clear centre. The size correction's point charge is then put at whichever of several places, among the defect's parts, makes the correction largest. One point charge describes so extended a defect only roughly, so that energy and its levels are less sure.", "With the Fermi level less than 0.78 eV above the valence-band top its energy is below zero, so it would form until it had pushed the Fermi level back."], "on_the_method": {"known_error": "This sort of defect wasn't checked systematically, but donors' levels deeper than 0.1 eV were 0.4 eV from measured ones on average, and anion vacancies' 0.6 eV; formation energies were 0.5 eV off for Schottky and Frenkel pairs, nearly all in halides, and a like calculation of neutral oxygen vacancies was 0.8 eV off."}}, "run_times": {"this_property": ["Our DFT code, r²SCAN single point, 2 runs (10 atoms): 13 s (49 k-points) and 19 s (144 k-points) on 4 vCPUs (AMD EPYC).", "Our DFT code, r²SCAN single point with band energies, 2 runs (10 atoms, 49 k-points): 12 s (bands at 3 k-points) and 20 s (bands at 33 k-points) on 4 vCPUs (AMD EPYC).", "Our DFT code, HSE06 single point (10 atoms, 49 k-points): 53 s on 16 vCPUs (AMD EPYC).", "Our DFT code, r²SCAN single point with band energies (10 atoms, 81 k-points, bands at 4 k-points): 10 s on 4 vCPUs (Intel Xeon 6975P-C).", "Our DFT code, r²SCAN DFPT Γ-point phonons, permittivity and Born charges with their ground state (10 atoms, 81 k-points, further k-points of its own for the field's response): 3.2 min on 4 vCPUs (Intel Xeon 6975P-C).", "pydefect, finite-size charge corrections, 15 runs: 2 to 5 s each on 4 vCPUs, summing to 41 s.", "Its runs, timed or not, include those on the perfect crystal, and any on an element, but not those behind its hull of competing phases."]}}